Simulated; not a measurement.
{"formula": "K2O", "space_group": "Fm-3m", "property": "electronic permittivity and Born charges", "method": {"name": "HSE06 perturbation theory, with the ions held, on the structure from r²SCAN", "program": "dft", "known_error": "In our tests of HSE06 on 19 crystals without moments, the electronic permittivity was typically 2% from the measured one, and at worst 35% too low."}, "notes": ["The indices and the reflectance, at normal incidence, hold well below the gap and above the vibrations, and the polarisability is by Clausius and Mossotti's relation.", "The structure's stability wasn't tested in HSE06.", "The remaining notes are on the crystal's structure and ground state.", "The gap in r²SCAN is typically 20 to 30% too narrow, by our tests."], "values": {"electronic_permittivity": 2.72, "refractive_index": 1.65, "principal_refractive_indices": [1.649, 1.649, 1.649], "birefringence": 0.0, "reflectance_below_the_gap": 0.06, "electronic_polarisability_Å3_per_formula_unit": 5.6, "electronic_permittivity_tensor": [[2.72, 0, 0], [0, 2.72, 0], [0, 0, 2.72]], "born_charges_e": [{"site": "K", "mean": 1.01}, {"site": "O", "mean": -2.02}]}, "structure": {"cell": {"a": 6.363}, "sites": [["K", "8c", 0.25, 0.25, 0.25], ["O", "4a", 0, 0, 0]], "relaxed_in": "r²SCAN", "starting_structure": "a measured one from the Crystallography Open Database"}, "ground_state": {"method": "r²SCAN", "program": "dft", "energy_above_hull_meV_per_atom": 0, "magnetic_order": "none"}, "run_times": {"this_property": ["HSE06 single point (3 atoms, 4×4×4 k-mesh): 5 s on 16 vCPUs (AMD EPYC).", "HSE06 DFPT permittivity and Born charges with their ground state (3 atoms, 4×4×4 k-mesh, further k-points of its own for the field's response): 12 s on 16 vCPUs (AMD EPYC).", "Together these used 4.5 vCPU-minutes."]}}